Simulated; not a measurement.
{"formula": "La8Rh2C", "space_group": "C2/m", "property": "magnetic moments under pressure", "method": {"name": "r²SCAN, from cells of slightly less and more volume with the shape and atoms relaxed, at 0 K", "program": "dft", "known_error": "In our tests of r²SCAN on three strongly magnetic metals, the net moment's fall with pressure was within 12% of the measured one in two of them, but three times too small in YFe₂, and in 29 crystals whose d ln m/d ln V was 1 or more, another meta-GGA found no magnetic order in half, and typically differed by a factor of two in the rest."}, "caution": "The crystal's structure or ground state is in some doubt; see the notes after the results.", "structure": {"cell": {"a": 19.521, "b": 3.873, "c": 9.029, "beta": 92.18}, "sites": [["La", "4i", 0.1004, 0, 0.5337], ["La", "4i", 0.1342, 0, 0.9664], ["La", "4i", 0.2736, 0, 0.6712], ["La", "4i", 0.4852, 0, 0.8035], ["Rh", "4i", 0.3403, 0, 0.2786], ["C", "2a", 0, 0, 0]], "relaxed_in": "r²SCAN", "starting_structure": "a calculated one from the Alexandria database"}, "values": {"log_moment_slope_with_log_volume": 2.86, "hydrostatic_bulk_modulus_GPa": 16.8}, "ground_state": {"method": "r²SCAN", "program": "dft", "energy_above_hull_meV_per_atom": 57, "magnetic_order": "ferrimagnetic"}, "notes_on_the_results": {"notes": ["With 2% less and more volume (steps of 0.02 in ln V), and the shape and atoms relaxed, in the same magnetic order, the pressure changes by +0.33 and −0.34 GPa, which is a bulk modulus of 16.8 GPa. Each 1% of volume changes a by 0.72%, b by 0.18% and c by 0.09%, and the angles too.", "The integral of the spin density's size, which is 0.35 μB per atom, changes by −6.39% when squeezed and by +5.04% when stretched, so d ln m/d ln V is 2.86. The net moment changes by −0.074 and +0.108 μB per formula unit.", "The remaining notes are on the crystal's structure and ground state.", "DFT often gives a metal weak moments that the real one lacks, so this one's may not be real."]}, "run_times": {"this_property": ["r²SCAN relaxation in a fixed cell, 9 runs (11 atoms, 270 k-points, spin-polarised): from 66 s (3 steps) to 7.5 min (5 steps) on 16 vCPUs, summing to 38 min."]}}